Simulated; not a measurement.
{"formula": "CoSbTe", "space_group": "P2/m", "property": "band gap", "method": {"name": "HSE06, without phonons or spin–orbit coupling", "program": "dft", "known_error": "In our tests HSE06 left no gap in two magnets that are measured to have one of about 1 eV or more."}, "notes": ["The calculation keeps the crystal's symmetry, so it could miss a gap that needs orbitals or charges to order, or atoms to pair.", "The remaining notes are on the crystal's structure and ground state.", "r²SCAN can give a metal moments that are too large, or that the real one lacks, and can choose the wrong order."], "values": {"band_gap_eV": 0.0, "sizes_of_the_largest_moments_within_atomic_spheres_μB": {"Co": 1.06}}, "structure": {"cell": {"a": 5.298, "b": 3.809, "c": 6.235, "beta": 90.94}, "sites": [["Co", "1a", 0, 0, 0], ["Co", "1h", 0.5, 0.5, 0.5], ["Sb", "2m", 0.2175, 0, 0.6359], ["Te", "2n", 0.2785, 0.5, 0.143]], "relaxed_in": "r²SCAN", "starting_structure": "a calculated one from the Materials Project"}, "ground_state": {"method": "r²SCAN", "program": "dft", "energy_above_hull_meV_per_atom": 42, "band_gap_eV": 0.0, "band_gap_with_spin_orbit_eV": 0.0, "magnetic_order": "ferromagnetic"}, "notes_on_the_results": {"notes": ["Neither spin has a gap at the Fermi level in HSE06.", "The remaining notes are on the crystal's structure and ground state.", "The crystal lies 42 meV per atom above another structure of this formula, one built by analogy with a form of FeSbTe, in space group P2_1/c."]}, "run_times": {"this_property": ["HSE06 single point with band energies, 2 runs (6 atoms, 128 k-points, bands at 6 k-points, spin-polarised): 52 s each on 16 vCPUs (AMD EPYC).", "PBEsol+U single point, 2 runs (6 atoms, 24 k-points, spin-polarised): 5 s each on 4 vCPUs (AMD EPYC).", "PBEsol+U search for the lowest filling of the orbitals (6 atoms, 24 k-points, spin-polarised, light settings): 63 s on 4 vCPUs (AMD EPYC).", "Together these used 33 vCPU-minutes."]}}